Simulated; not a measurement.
{"formula": "Cs2In2As2O7", "space_group": "Imm2", "property": "relaxed structure and formation energy", "method": {"name": "r²SCAN", "program": "dft", "known_error": "On oxides and halides in our tests, it missed measured formation enthalpies by 0.07 eV per atom and volumes by 1% on average. Its competing phases and elements may have used any of our builds. Put on one zero, their energies agreed within 0.13 meV per atom in nine of ten, but about one magnetic run in fifty ended in another state."}, "notes": ["A learned potential took the relaxation's first steps, and DFT finished it. No distortion of lower symmetry was looked for, except any that an order of spins or orbitals brings, so the crystal may be unstable against one.", "The hull is built from a list of measured and predicted phases of these elements, in the same method. Most of those were relaxed by a learned potential and then loosely by DFT, which in a few left the potential's cell as it was.", "A label such as Cs1 counts that element's sites, in the structure's order.", "The formation energy is relative to bcc Cs, tetragonal In, black As (not its usual form) and O₂ molecules.", "Our list of phases has no other structure of this formula, so none was compared.", "The gap in r²SCAN is typically 20 to 30% too narrow, by our tests."], "structure": {"cell": {"a": 5.786, "b": 10.687, "c": 9.593}, "sites": [["Cs", "2a", 0, 0, 0], ["Cs", "2b", 0, 0.5, 0.1649], ["In", "4d", 0, 0.1688, 0.3975], ["As", "4d", 0, 0.273, 0.7309], ["O", "2a", 0, 0, 0.3054], ["O", "4d", 0, 0.1486, 0.6101], ["O", "8e", 0.23, 0.2178, 0.8366]], "relaxed_in": "r²SCAN", "before_relaxation": {"source": "a calculated one, made by putting other elements into a structure from the Materials Project or the Crystallography Open Database and relaxing it with the learned potential PET-OMat", "space_group": "Imm2", "cell": {"a": 5.922, "b": 10.751, "c": 9.658}, "sites": [["Cs", "2a", 0, 0, 0], ["Cs", "2b", 0, 0.5, 0.1629], ["In", "4d", 0, 0.1686, 0.399], ["As", "4d", 0, 0.2746, 0.735], ["O", "2a", 0, 0, 0.3024], ["O", "4d", 0, 0.1486, 0.6128], ["O", "8e", 0.2293, 0.2177, 0.8418]]}}, "values": {"formation_energy_eV_per_atom": -1.64, "energy_above_hull_meV_per_atom": 70, "cohesive_energy_eV_per_atom": 4.08, "band_gap_eV": 3.17, "gap_is_direct": false, "least_direct_gap_eV": 3.21, "density_g_per_cm3": 4.24, "volume_Å3_per_atom": 22.82, "magnetic_order": "none", "dimensions_of_bonding": 3, "is_polar": true, "nearest_neighbours_Å": {"As–O": 1.76, "In–O": 2.01, "Cs–O": 2.93}, "neighbours": {"Cs1": "5 O (1 at 2.93 and 4 at 3.11 Å)", "Cs2": "8 O (4 at 3.25 and 4 at 3.34 Å)", "In": "4 O (1 at 2.01, 1 at 2.05 and 2 at 2.06 Å) [InO₄ tetrahedron, angles 99 to 114°]", "As": "3 O (1 at 1.76 and 2 at 1.77 Å) [AsO₃ trigonal pyramid]", "O1": "2 In at 2.01 Å (128° apart) and 1 Cs at 2.93 Å", "O2 and O3": "1 As at 1.76 to 1.77 Å, 1 In at 2.05 to 2.06 Å (As–O–In 122 to 125°) and 2 Cs at 3.11 to 3.34 Å"}, "shortest_distances_of_other_pairs_Å": {"In–In": 3.61}, "lowest_mixture_of_other_formulas": [{"formula": "CsAsO2", "space_group": "Pbcm", "share_of_atoms": 0.615, "formation_energy_eV_per_atom": -1.622, "structure_is_by_analogy": true}, {"formula": "In2O3", "space_group": "Ia-3", "share_of_atoms": 0.385, "formation_energy_eV_per_atom": -1.851, "structure_is_from": "the Materials Project"}], "energy_above_that_mixture_meV_per_atom": 70}, "notes_on_the_results": {"notes": ["Through its 4 O, In shares corners with 1 In (In–O–In 128°) and 3 As. Through its 3 O, As shares corners with 3 In. That count leaves out Cs.", "No moments survive from a start with parallel spins.", "The band gap is indirect, from the zone-boundary point k = (0.5, 0, 0.5) to Γ. The least direct gap lies at Γ. Here k is in the reciprocal axes of the conventional cell."]}, "run_times": {"relaxation_and_ground_state": ["The learned potential PET-MAD, first guess at the structure, which DFT may not use (13 atoms): 13 s on 4 vCPUs (AMD EPYC).", "r²SCAN single point, 2 runs (13 atoms): 12 s (32 k-points, spin-polarised) and 16 s (144 k-points) on 4 vCPUs (Intel Xeon).", "r²SCAN relaxation (13 atoms, 32 k-points, 6 steps): 23 s on 4 vCPUs (Intel Xeon).", "r²SCAN single point with band energies (13 atoms, 32 k-points, bands at 56 k-points): 5 s on 16 vCPUs (AMD EPYC).", "r²SCAN single point with band energies (13 atoms, 32 k-points, bands at 17 k-points): 17 s on 4 vCPUs (Intel Xeon).", "Together these used 6.7 vCPU-minutes."]}}